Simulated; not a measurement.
{"layers_of": "CHC", "formula": "C2H", "series": "Only the coverage changes.", "face": "Mo(110)", "about": "Part of a network of reactions for the thermal atomic layer deposition of Mo on itself. The slab was cut from the crystal at rev-vdW-DF2's lattice (a = 3.149 Å), and is 6.7 Å thick, with its lowest 50% of atoms held. In rev-vdW-DF2's tests of this slab with Cl, CO and an adatom, a finer k-mesh than the energies' moved an energy of adsorption by up to 0.03 eV (1.5%), a wider cell (where the site was the same) by 0.02 eV (0.8%), and more held layers by 0.02 eV (0.9%), where the percentages are of those energies' mean size. ", "method": "Plane-wave PAW DFT in our DFT code. rev-vdW-DF2 made the structures and vibrations, from starts that learned potentials proposed, and r²SCAN+rVV10, optB88-vdW and RPBE are single points on those structures. optB88-vdW is close kin to rev-vdW-DF2, so their agreement shows little. RPBE has no dispersion, so it binds large fragments too weakly, to the slab and to each other. A star marks what is adsorbed. Energies are electronic, with no zero-point energy unless they say so. PET-MAD ran with D3 dispersion. The slab is Mo64, with its lowest 32 atoms held, in a cell of 1.12 nm² by 25 Å, with a dipole correction. Its k-mesh is 2×2 shifted for structures and 3×3 for energies, which are extrapolated from a Gaussian smearing of 0.2 eV. Each energy had a search for lower electronic states. rev-vdW-DF2's also tested for a magnet, and the other methods have spin only where it found one. Each layer is the lowest that was found with every copy whole and touching the slab, and with no atom of the slab over about 1.8 Å from its site. It has to repeat with the cell, so an order that doesn't fit is missed. Copies may not come within bonding distance, of about 1.25 single bonds, except by metal, Si or B atoms, or as bare P. Nothing here tests a layer against breaking up, or against a compound of the film.", "known_errors": ["Against 9 binding energies of H, O and small molecules on Ru, Rh and Ir, derived from measurements, the mean absolute error was 0.33 eV (29% of the mean size) in rev-vdW-DF2, 0.49 (43%) in r²SCAN+rVV10, 0.33 (29%) in optB88-vdW and 0.29 (25%) in RPBE. In rev-vdW-DF2, all of them were too strong. RPBE's error is mostly that of NH₃ and two alkanes, which it binds too weakly or not at all. In rev-vdW-DF2, 7 differences between them of over 0.2 eV (0.61 on average) were 25% off, and 100% had the right sign. So rev-vdW-DF2 missed our pass mark (0.2 eV and 25%, with differences under 50% off and 85% right in sign). Trends between faces are barely tested. No measured case had a halogen, a precursor or a large ligand, or was on Mo or a compound.", "Against the 7 densest layers seen in vacuum on Ru and Rh, the mean absolute error was 0.10 of a layer (17% of the mean size) in rev-vdW-DF2, 0.14 (23%) in r²SCAN+rVV10, 0.10 (17%) in optB88-vdW and 0.08 (14%) in RPBE. Ours end where one more molecule binds by under 30 kT, partly at assumed temperatures, and Cl's and Br's were 56% and 31% too dense in rev-vdW-DF2, though slow sticking may limit the measured ones. Against 2 measured falls of binding with coverage on Ru, the mean absolute error was 0.18 eV (41% of the mean size) in rev-vdW-DF2, 0.15 (34%) in r²SCAN+rVV10, 0.18 (40%) in optB88-vdW and 0.07 (16%) in RPBE. So rev-vdW-DF2 met our pass mark (20% in the layers, and 0.2 eV and 50% in the falls). No measured case was of a large ligand, or on Mo or a compound.", "For 42 random fragments and faces, a search twice as long from another seed differed by 0.010 eV a copy on average over 216 counts (4% of their mean change with coverage), and 0.24 at worst, where no atom of the slab had moved by over 0.8 Å. Where one had, it was 0.037 eV a copy on average over 69 counts (11% of their mean change with coverage), and 0.23 at worst.", "In 54 random cases with no spin in the narrower cells, VASP's r²SCAN+rVV10 gave the changes in a copy's mean energy with coverage within 0.011 eV of this program's on average (2.4% of their mean size), and 0.05 eV at worst."], "search": "At each count the learned potential PET-MAD began 64 to 96 relaxations, of ordered and random arrangements and of changes to the lowest. Another learned potential also ranked the lowest, with short anneals. DFT relaxed up to 4 of each count, and a lower one may exist.", "reaction": "2 CH4(g) → CHC* + 3.5 H2(g)", "how_to_read": "A further copy's energy is the mean for those added since the row before. Structures have z from the clean slab's highest atom. Distances between copies leave out H. Only the last listed copy vibrates, with everything else still, and it needn't be a typical one.", "clean_face_in_rev-vdW-DF2": {"sides_Å": [[10.91, 0.0], [-3.64, 10.28]], "repeats_of_its_smallest_cell": 16, "work_function_eV": 4.84, "highest_atoms_Å": "Mo 0.00 0.00 -2.14; Mo -0.91 2.57 -2.14; Mo -1.82 5.14 -2.14; Mo -2.73 7.71 -2.14; Mo 2.73 0.00 -2.14; Mo 1.82 2.57 -2.14; Mo 0.91 5.14 -2.14; Mo 0.00 7.71 -2.14; Mo 5.45 0.00 -2.14; Mo 4.54 2.57 -2.14; Mo 3.64 5.14 -2.14; Mo 2.73 7.71 -2.14; Mo 8.18 0.00 -2.14; Mo 7.27 2.57 -2.14; Mo 6.36 5.14 -2.14; Mo 5.45 7.71 -2.14; Mo 0.91 1.28 0.00; Mo 0.00 3.86 0.00; Mo -0.91 6.43 0.00; Mo -1.82 9.00 0.00; Mo 3.64 1.29 0.00; Mo 2.73 3.86 0.00; Mo 1.82 6.43 0.00; Mo 0.91 9.00 0.00; Mo 6.36 1.29 0.00; Mo 5.45 3.86 0.00; Mo 4.54 6.43 0.00; Mo 3.64 9.00 0.00; Mo 9.09 1.29 0.00; Mo 8.18 3.86 0.00; Mo 7.27 6.43 0.00; Mo 6.36 9.00 0.00"}, "layers": [{"copies": 1, "per_nm²": 0.9, "each_further_copy_eV": {"rev-vdW-DF2": 1.04, "r²SCAN+rVV10": 1.18, "optB88-vdW": 1.11, "RPBE": 1.72, "range": "0.68 eV, 54% of their mean size (0.14 eV without RPBE)", "signs": "agree"}, "in_rev-vdW-DF2": {"copies_by_their_bonds": {"C to 3 Mo (×2)": 1}, "bonds_to_the_slab_Å": {"C–Mo": "2.02 to 2.31"}, "mean_bader_charge_e": -1.32, "work_function_eV": 4.76, "largest_move_of_a_slab_atom_Å": 0.16, "the_last_copy's_wavenumbers_cm-1": "329 349 443 449 506 738 942 1217 2952", "structure_Å": "C 3.06 5.55 1.31; C 4.19 4.75 1.57; H 4.53 4.51 2.59"}}, {"copies": 2, "per_nm²": 1.8, "each_further_copy_eV": {"rev-vdW-DF2": 0.97, "r²SCAN+rVV10": 1.06, "optB88-vdW": 1.04, "RPBE": 1.65, "range": "0.68 eV, 58% of their mean size (0.09 eV without RPBE)", "signs": "agree"}, "mean_of_all_copies_eV": {"rev-vdW-DF2": 1.01, "r²SCAN+rVV10": 1.12, "optB88-vdW": 1.07, "RPBE": 1.68}, "in_rev-vdW-DF2": {"copies_by_their_bonds": {"C to 3 Mo (×2)": 2}, "bonds_to_the_slab_Å": {"C–Mo": "2.01 to 2.33"}, "to_the_nearest_other_copy_Å": "6.30", "mean_bader_charge_e": -1.33, "work_function_eV": 4.68, "largest_move_of_a_slab_atom_Å": 0.15, "the_last_copy's_wavenumbers_cm-1": "323 356 439 446 505 737 942 1226 2947", "structure_Å": "C 4.88 8.12 1.30; C 6.00 7.32 1.56; H 6.34 7.09 2.58; C 1.24 2.98 1.30; C 2.37 2.18 1.56; H 2.71 1.94 2.58"}}, {"copies": 3, "per_nm²": 2.7, "each_further_copy_eV": {"rev-vdW-DF2": 1.05, "r²SCAN+rVV10": 1.15, "optB88-vdW": 1.12, "RPBE": 1.72, "range": "0.67 eV, 53% of their mean size (0.10 eV without RPBE)", "signs": "agree"}, "mean_of_all_copies_eV": {"rev-vdW-DF2": 1.02, "r²SCAN+rVV10": 1.13, "optB88-vdW": 1.09, "RPBE": 1.69}, "in_rev-vdW-DF2": {"copies_by_their_bonds": {"C to 3 Mo (×2)": 3}, "bonds_to_the_slab_Å": {"C–Mo": "2.02 to 2.33"}, "to_the_nearest_other_copy_Å": "4.38", "mean_bader_charge_e": -1.32, "work_function_eV": 4.58, "largest_move_of_a_slab_atom_Å": 0.14, "the_last_copy's_wavenumbers_cm-1": "320 336 445 451 512 739 946 1224 2957", "structure_Å": "C 4.88 8.11 1.31; C 6.00 7.32 1.59; H 6.32 7.07 2.61; C 1.25 2.98 1.31; C 2.37 2.19 1.59; H 2.71 1.96 2.61; C 7.85 2.16 1.33; C 6.74 2.95 1.63; H 6.41 3.18 2.66"}}, {"copies": 4, "per_nm²": 3.6, "each_further_copy_eV": {"rev-vdW-DF2": 1.02, "r²SCAN+rVV10": 1.12, "optB88-vdW": 1.1, "RPBE": 1.71, "range": "0.69 eV, 56% of their mean size (0.10 eV without RPBE)", "signs": "agree"}, "mean_of_all_copies_eV": {"rev-vdW-DF2": 1.02, "r²SCAN+rVV10": 1.13, "optB88-vdW": 1.09, "RPBE": 1.7}, "in_rev-vdW-DF2": {"copies_by_their_bonds": {"C to 3 Mo (×2)": 4}, "bonds_to_the_slab_Å": {"C–Mo": "2.04 to 2.33"}, "to_the_nearest_other_copy_Å": "4.38", "mean_bader_charge_e": -1.31, "work_function_eV": 4.49, "largest_move_of_a_slab_atom_Å": 0.11, "the_last_copy's_wavenumbers_cm-1": "316 343 442 450 511 739 949 1230 2948", "structure_Å": "C 10.57 2.16 1.32; C 9.46 2.95 1.62; H 9.13 3.18 2.64; C 3.97 2.98 1.32; C 5.09 2.19 1.62; H 5.41 1.96 2.64; C -3.30 8.12 1.32; C -2.18 7.33 1.61; H -1.86 7.10 2.64; C 3.30 7.31 1.32; C 2.18 8.10 1.62; H 1.86 8.33 2.64"}}, {"copies": 5, "per_nm²": 4.5, "each_further_copy_eV": {"rev-vdW-DF2": 1.75, "r²SCAN+rVV10": 1.94, "optB88-vdW": 1.86, "RPBE": 2.55, "range": "0.80 eV, 40% of their mean size (0.19 eV without RPBE)", "signs": "agree"}, "mean_of_all_copies_eV": {"rev-vdW-DF2": 1.17, "r²SCAN+rVV10": 1.29, "optB88-vdW": 1.24, "RPBE": 1.87}, "in_rev-vdW-DF2": {"copies_by_their_bonds": {"C to 3 Mo (×2)": 5}, "bonds_to_the_slab_Å": {"C–Mo": "1.99 to 2.37"}, "to_the_nearest_other_copy_Å": "3.16 to 3.23", "mean_bader_charge_e": -1.27, "work_function_eV": 4.43, "largest_move_of_a_slab_atom_Å": 0.23, "the_last_copy's_wavenumbers_cm-1": "292 366 440 457 521 735 954 1244 2948", "structure_Å": "C 10.64 2.12 1.33; C 9.54 2.90 1.71; H 9.28 3.08 2.76; C 3.90 2.94 1.33; C 5.02 2.15 1.58; H 5.40 1.93 2.60; C -3.29 8.20 1.33; C -2.17 7.40 1.58; H -1.84 7.12 2.60; C 6.97 4.71 1.41; C 5.85 5.50 1.69; H 5.53 5.73 2.72; C 3.23 7.36 1.37; C 2.11 8.15 1.64; H 1.77 8.39 2.66"}}, {"copies": 6, "per_nm²": 5.3, "each_further_copy_eV": {"rev-vdW-DF2": 1.81, "r²SCAN+rVV10": 2.0, "optB88-vdW": 1.92, "RPBE": 2.63, "range": "0.82 eV, 39% of their mean size (0.19 eV without RPBE)", "signs": "agree"}, "mean_of_all_copies_eV": {"rev-vdW-DF2": 1.28, "r²SCAN+rVV10": 1.41, "optB88-vdW": 1.36, "RPBE": 2.0}, "in_rev-vdW-DF2": {"copies_by_their_bonds": {"C to 3 Mo (×2)": 6}, "bonds_to_the_slab_Å": {"C–Mo": "1.99 to 2.35"}, "to_the_nearest_other_copy_Å": "3.18 to 3.21", "mean_bader_charge_e": -1.24, "work_function_eV": 4.37, "largest_move_of_a_slab_atom_Å": 0.21, "the_last_copy's_wavenumbers_cm-1": "308 372 446 463 512 720 930 1259 2937", "structure_Å": "C 10.62 2.04 1.34; C 9.52 2.82 1.68; H 9.24 3.05 2.72; C 3.97 2.89 1.38; C 5.10 2.10 1.60; H 5.49 1.88 2.61; C -3.35 8.24 1.34; C -2.25 7.47 1.68; H -1.97 7.23 2.72; C 6.98 4.71 1.41; C 5.86 5.49 1.69; H 5.53 5.70 2.72; C 0.29 5.58 1.41; C 1.41 4.79 1.69; H 1.74 4.58 2.72; C 3.30 7.39 1.38; C 2.18 8.18 1.61; H 1.78 8.40 2.61"}}, {"copies": 7, "per_nm²": 6.2, "each_further_copy_eV": {"rev-vdW-DF2": 1.96, "r²SCAN+rVV10": 2.17, "optB88-vdW": 2.07, "RPBE": 2.81, "range": "0.85 eV, 38% of their mean size (0.21 eV without RPBE)", "signs": "agree"}, "mean_of_all_copies_eV": {"rev-vdW-DF2": 1.37, "r²SCAN+rVV10": 1.52, "optB88-vdW": 1.46, "RPBE": 2.11}, "in_rev-vdW-DF2": {"copies_by_their_bonds": {"C to 3 Mo (×2)": 7}, "bonds_to_the_slab_Å": {"C–Mo": "1.98 to 2.38"}, "to_the_nearest_other_copy_Å": "3.10 to 3.18", "mean_bader_charge_e": -1.21, "work_function_eV": 4.28, "largest_move_of_a_slab_atom_Å": 0.19, "the_last_copy's_wavenumbers_cm-1": "337 372 463 478 491 708 902 1268 2932", "structure_Å": "C 10.69 2.08 1.35; C 9.58 2.87 1.65; H 9.26 3.10 2.68; C 3.91 2.93 1.37; C 5.01 2.16 1.70; H 5.33 1.97 2.73; C -3.28 8.19 1.37; C -2.18 7.41 1.70; H -1.90 7.17 2.73; C 6.98 4.71 1.41; C 5.87 5.49 1.70; H 5.55 5.72 2.73; C 0.29 5.58 1.38; C 1.40 4.80 1.66; H 1.74 4.57 2.68; C 3.93 10.72 1.38; C 5.04 9.93 1.66; H 5.36 9.69 2.68; C 3.28 7.32 1.39; C 2.16 8.12 1.58; H 1.76 8.40 2.57"}}, {"copies": 8, "per_nm²": 7.1, "each_further_copy_eV": {"rev-vdW-DF2": 2.19, "r²SCAN+rVV10": 2.4, "optB88-vdW": 2.31, "RPBE": 3.06, "range": "0.87 eV, 35% of their mean size (0.21 eV without RPBE)", "signs": "agree"}, "mean_of_all_copies_eV": {"rev-vdW-DF2": 1.48, "r²SCAN+rVV10": 1.63, "optB88-vdW": 1.56, "RPBE": 2.23}, "in_rev-vdW-DF2": {"copies_by_their_bonds": {"C to 3 Mo (×2)": 8}, "bonds_to_the_slab_Å": {"C–Mo": "1.95 to 2.34"}, "to_the_nearest_other_copy_Å": "3.05 to 3.11", "mean_bader_charge_e": -1.19, "work_function_eV": 4.19, "largest_move_of_a_slab_atom_Å": 0.23, "the_last_copy's_wavenumbers_cm-1": "318 373 475 477 535 719 966 1275 2950", "structure_Å": "C 10.55 2.18 1.40; C 9.45 2.96 1.67; H 9.11 3.20 2.69; C 3.92 3.02 1.40; C 5.02 2.23 1.67; H 5.36 1.96 2.68; C -3.36 8.15 1.40; C -2.25 7.37 1.67; H -1.88 7.14 2.68; C 6.97 4.71 1.38; C 5.86 5.50 1.67; H 5.54 5.73 2.69; C -1.45 10.67 1.43; C -0.34 9.88 1.63; H 0.05 9.61 2.62; C 0.29 5.60 1.39; C 1.40 4.82 1.67; H 1.74 4.60 2.70; C 3.91 10.72 1.39; C 5.01 9.93 1.67; H 5.33 9.68 2.70; C 3.31 7.30 1.37; C 2.19 8.09 1.62; H 1.86 8.33 2.65"}}, {"copies": 9, "per_nm²": 8.0, "each_further_copy_eV": {"rev-vdW-DF2": 5.67, "r²SCAN+rVV10": 6.39, "optB88-vdW": 5.69, "RPBE": 6.66, "range": "0.99 eV, 16% of their mean size (0.72 eV without RPBE)", "signs": "agree"}, "mean_of_all_copies_eV": {"rev-vdW-DF2": 1.94, "r²SCAN+rVV10": 2.16, "optB88-vdW": 2.02, "RPBE": 2.72}, "in_rev-vdW-DF2": {"copies_by_their_bonds": {"C to 3 Mo (×2)": 5, "C to 2 Mo; C to 4 Mo": 2, "C to 2 Mo; C to 3 Mo": 2}, "bonds_to_the_slab_Å": {"C–Mo": "1.95 to 2.44"}, "to_the_nearest_other_copy_Å": "2.30 to 2.89", "mean_bader_charge_e": -1.07, "work_function_eV": 4.01, "largest_move_of_a_slab_atom_Å": 0.47, "the_last_copy_is_bonded": "C to 2 Mo; C to 4 Mo", "the_last_copy's_wavenumbers_cm-1": "254 372 383 462 520 615 834 1338 3108", "structure_Å": "C 5.61 5.80 1.37; C 6.68 4.97 1.68; H 6.98 4.77 2.72; C 4.42 2.74 1.08; C 4.92 1.72 1.78; H 4.90 1.30 2.79; C 10.62 2.02 1.48; C 10.43 0.69 1.66; H 10.40 0.10 2.58; C -1.48 4.61 1.56; C -0.44 5.28 2.04; H 0.00 5.46 3.02; C 7.60 0.60 1.43; C 7.71 1.97 1.68; H 7.71 2.42 2.68; C -3.37 8.20 1.39; C -2.31 7.39 1.69; H -2.02 7.12 2.72; C 1.57 4.22 1.64; C 2.66 4.86 1.97; H 3.34 5.09 2.78; C 3.36 -0.59 1.37; C 2.28 0.23 1.63; H 1.93 0.48 2.64; C 2.86 7.75 1.23; C 1.70 7.67 1.95; H 1.43 7.56 2.99"}}], "denser_layers": "The search stopped once further copies bound over 3.5 eV more weakly than a lone one on PET-MAD. Beyond 8 in the cell further copies bind over 3.5 eV more weakly than a lone one in rev-vdW-DF2, so those rows are forced packings. A real layer may saturate well before that.", "whether_the_methods_agree_on_further_copies": {"margin_eV": 0.05, "on_each_member's_sign": {"agree": 9, "disagree": 0}, "on_each_pair's_order": {"agree": 33, "disagree": 0, "too_close_to_tell": 3}}, "run_times": ["a search for a fragment's layers with the learned potential PET-MAD (91 atoms): 754 s on 16 vCPUs (AMD EPYC).", "anneals by molecular dynamics, and relaxations with a learned potential, and not DFT, 9 runs (67 to 91 atoms): 71 to 113 s each on one shared H100.", "relaxations with a learned potential, and not DFT, 9 runs (67 to 91 atoms): 1 to 4 s each on one shared H100.", "rev-vdW-DF2 relaxation of a slab in our DFT code, 36 runs (64 to 91 atoms): 29 to 151 s each on 16 vCPUs (AMD EPYC).", "rev-vdW-DF2 single point on a slab in our DFT code, with a search for lower electronic states, 11 runs (64 to 91 atoms): 20 to 371 s each on 16 vCPUs (AMD EPYC).", "r²SCAN+rVV10 single point on a slab in our DFT code, with a search for lower electronic states, 10 runs (64 to 91 atoms): 119 to 205 s each on 16 vCPUs (AMD EPYC).", "optB88-vdW single point on a slab in our DFT code, with a search for lower electronic states, 10 runs (64 to 91 atoms): 41 to 61 s each on 16 vCPUs (AMD EPYC).", "RPBE single point on a slab in our DFT code, with a search for lower electronic states, 10 runs (64 to 91 atoms): 35 to 55 s each on 16 vCPUs (AMD EPYC).", "rev-vdW-DF2 force constants of an adsorbate by finite differences in our DFT code, 9 runs (67 to 91 atoms): 195 to 313 s each on 16 vCPUs (AMD EPYC)."]}